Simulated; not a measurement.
{"formula": "Mn2AlB2", "space_group": "Cmmm", "property": "magnetic moments under pressure", "method": {"name": "r²SCAN, from cells of slightly less and more volume with the shape and atoms relaxed, at 0 K", "program": "dft", "known_error": "In our tests of r²SCAN on three strongly magnetic metals, the net moment's fall with pressure was within 12% of the measured one in two of them, but three times too small in YFe₂, and in 29 crystals whose d ln m/d ln V was 1 or more, another meta-GGA found no magnetic order in half, and typically differed by a factor of two in the rest."}, "notes": ["r²SCAN can give V, Cr or Mn moments that are too large, or that the real metal lacks, and may then make it far too soft. In one test, on ten metals in which a third or more of the atoms were of those elements and had at least 1 μB, three bulk moduli were 24 to 43% below the measured ones, and the rest within 18%.", "The remaining notes are on the crystal's structure and ground state.", "r²SCAN can give a metal moments that are too large, or that the real one lacks, and can choose the wrong order."], "values": {"log_moment_slope_with_log_volume": 2.31, "hydrostatic_bulk_modulus_GPa": 130}, "structure": {"cell": {"a": 2.965, "b": 11.079, "c": 2.921}, "sites": [["Mn", "4i", 0, 0.1442, 0], ["Al", "2c", 0.5, 0, 0.5], ["B", "4j", 0, 0.2924, 0.5]], "relaxed_in": "r²SCAN", "starting_structure": "a measured one from the Crystallography Open Database"}, "ground_state": {"method": "r²SCAN", "program": "dft", "energy_above_hull_meV_per_atom": 0, "magnetic_order": "antiferromagnetic"}, "notes_on_the_results": {"notes": ["With 2% less and more volume (steps of 0.02 in ln V), and the shape and atoms relaxed, in the same magnetic order, the pressure changes by +2.71 and −2.47 GPa, which is a bulk modulus of 130 GPa. Each 1% of volume changes a by 0.21%, b by 0.24% and c by 0.55%.", "The integral of the spin density's size, which is 1.12 μB per atom, changes by −4.81% when squeezed and by +4.43% when stretched, so d ln m/d ln V is 2.31."]}, "run_times": {"this_property": ["r²SCAN relaxation in a fixed cell, 6 runs (10 atoms, 1,120 k-points, spin-polarised): from 35 s to 1.7 min (both of those: 3 steps) on 16 vCPUs, summing to 5.8 min."]}}